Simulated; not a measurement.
{"property": "energy of a planar fault", "host": "CdS", "host_structure": "zinc-blende", "fault": "extrinsic stacking fault on (1 1 1)", "series": ["The extrinsic stacking fault on (1 1 1) in zinc-blende crystals", "Planar faults in zinc-blende CdS"], "definition": "The energy is the excess over the perfect crystal, for each unit of the fault's area. A negative energy means that the faulted crystal lies below the perfect one.", "method": "r²SCAN, with plane waves and PAW, in a periodic cell of 32 atoms with no vacuum, and one fault in its 54 Å. The stacking defines the structure, so none was searched for. The atoms and the cell relaxed along the normal, keeping the threefold symmetry. The plane waves faded out smoothly about a cutoff of 390 eV, with Gaussian smearing of 0.01 eV, and energies are taken to zero width. It was relaxed on 7×7×1 k-points, and its energy is on 11×11×1. The DFT code's search for lower electronic states ran on each final structure, and included magnetic ones. HSE06, PBEsol and LDA repeated it as single points on r²SCAN's structures, at 300, 300 and 300 eV. The structures were scaled by 0.991 for PBEsol and 0.980 for LDA, which brings the pure host to that functional's own volume. HSE06 took the coarser mesh, and its energies add r²SCAN's change from that to the finer one. TASK gave band edges alone. There is no spin–orbit coupling, and no vibration or temperature. Neighbours are listed out to 3.10 Å, or to 1.22 times the nearest one's distance if that is more.", "known_errors": "Against measured intrinsic, I2 and single Shockley faults in 20 semiconductors, the median error was 10% (6 mJ/m²) in r²SCAN, 11% in HSE06, 18% in PBEsol and 29% in LDA. r²SCAN missed by a factor of 1.7 to 4.6 in ZnO, where it was low, and in GaN, InN, BeO, ZnS and ZnSe, where it was high. Other stackings' energies weren't checked. Cells half as long again moved 14 faults' energies by 1.2 mJ/m² (0.5%) on average, and at most by 9 (2.5%).", "fault_energy_mJ_per_m2": {"r2SCAN": -11.6, "HSE06": -11.4, "PBEsol": -7.0, "LDA": -4.6}, "agreement": "The methods agree on the sign. They span 7, or 81% of their mean size.", "band_edges": {"about": "These are one-electron levels of the repeated cell, with no exciton. Each shift is from the perfect crystal's edge, aligned by the atoms' potentials midway between faults, and a narrowing over the gap means that the bands overlap. r²SCAN looked for the edges at the crystal's valleys and along lines of the plane's zone, and the other functionals took its best k-points, which are in the cell's first two reciprocal vectors. A share is a level's within 6 Å of a fault's middle, where 25% of the atoms lie. A level that the fault binds weakly or repels depends on the faults' spacing, and on the field that their steps of potential leave between them. A shift away from the gap comes from the repetition, and a lone fault has none. Against 12 measured falls of an exciton's energy at stacking faults, HSE06's narrowing had a median error of 23% (0.03 eV). It was within 15% for six of seven faults in 4H-SiC and 78% too large for the (4,1) fault, and 31 to 52% too small in GaN, ZnO and GaAs. Other boundaries' levels weren't checked. Cells half as long again moved five narrowings by 0.02 eV (14%) on average, and more than doubled 3C-SiC's, which is polar.", "HSE06": {"perfect_gap_eV": 2.108, "narrowing_eV": -0.001, "last_filled_level": {"shift_eV": 0.007, "share_near_a_fault": 0.26, "k_in_the_plane": [0.0, 0.0]}, "first_empty_level": {"shift_eV": 0.008, "share_near_a_fault": 0.21, "k_in_the_plane": [0.0, 0.0]}}, "r2SCAN": {"perfect_gap_eV": 1.55, "narrowing_eV": -0.002, "last_filled_level": {"shift_eV": 0.007, "share_near_a_fault": 0.26, "k_in_the_plane": [0.0, 0.0]}, "first_empty_level": {"shift_eV": 0.009, "share_near_a_fault": 0.21, "k_in_the_plane": [0.0, 0.0]}}, "TASK": {"perfect_gap_eV": 2.653, "narrowing_eV": 0.0, "last_filled_level": {"shift_eV": 0.01, "share_near_a_fault": 0.25, "k_in_the_plane": [0.0, 0.0]}, "first_empty_level": {"shift_eV": 0.01, "share_near_a_fault": 0.19, "k_in_the_plane": [0.0, 0.0]}}, "agreement_on_the_narrowing": "Every method is within 0.01 of zero."}, "rise_in_an_electron's_potential_energy_across_the_fault_towards_the_cation_face_eV": {"r2SCAN": 0.075, "HSE06": 0.078, "PBEsol": 0.066, "LDA": 0.059}, "at_the_fault_r2SCAN": {"energy_for_each_cell_of_the_plane_meV": -10.8, "area_of_that_cell_ang2": 14.96, "on_the_coarser_mesh_mJ_per_m2": -11.7, "expansion_along_the_normal_ang": -0.009, "before_relaxing_mJ_per_m2": -11.5, "layers_by_cubic_or_hexagonal_stacking": "ccccccchchcccccc", "nearest_inequivalent_atoms": [{"element": "Cd", "height_ang": -4.66, "stacking": "hexagonal", "neighbours_ang": "4 S at 2.545", "bader_charge_e": 0.94}, {"element": "S", "height_ang": -2.12, "stacking": "hexagonal", "neighbours_ang": "4 Cd at 2.544", "bader_charge_e": -0.94}, {"element": "Cd", "height_ang": -1.28, "stacking": "cubic", "neighbours_ang": "4 S at 2.544", "bader_charge_e": 0.94}, {"element": "S", "height_ang": 1.27, "stacking": "cubic", "neighbours_ang": "4 Cd at 2.545", "bader_charge_e": -0.94}, {"element": "Cd", "height_ang": 2.12, "stacking": "hexagonal", "neighbours_ang": "4 S at 2.545", "bader_charge_e": 0.94}, {"element": "S", "height_ang": 4.66, "stacking": "hexagonal", "neighbours_ang": "4 Cd at 2.544", "bader_charge_e": -0.94}]}, "perfect_crystal_r2SCAN": {"space_group": "F-43m (216)", "unstrained_cell_to_which_the_indices_refer": {"a_ang": 5.878, "b_ang": 5.878, "c_ang": 5.878, "alpha": 90.0, "beta": 90.0, "gamma": 90.0}, "bulk_modulus_at_fixed_shape_and_sites_GPa": 61, "unstrained_gap_eV": 1.55, "atoms": [{"element": "S", "neighbours_ang": "4 Cd at 2.545", "bader_charge_e": -0.94}, {"element": "Cd", "neighbours_ang": "4 S at 2.545", "bader_charge_e": 0.94}]}, "structure_r2SCAN": {"space_group": "P3m1 (156)", "cell_ang": [[4.156, 0.0, 0.0], [2.078, 3.599, 0.0], [0.0, 0.0, 54.286]], "atoms_ang": ["Cd 0.000 0.000 0.004", "S 0.000 0.000 2.549", "Cd 4.156 2.400 3.397", "S 4.156 2.400 5.942", "Cd 2.078 1.200 6.790", "S 2.078 1.200 9.336", "Cd 0.000 0.000 10.183", "S 0.000 0.000 12.729", "Cd 4.156 2.400 13.577", "S 4.156 2.400 16.122", "Cd 2.078 1.200 16.970", "S 2.078 1.200 19.515", "Cd 0.000 0.000 20.363", "S 0.000 0.000 22.908", "Cd 4.156 2.400 23.758", "S 4.156 2.400 26.302", "Cd 0.000 0.000 27.146", "S 0.000 0.000 29.692", "Cd 2.078 1.200 30.541", "S 2.078 1.200 33.086", "Cd 0.000 0.000 33.930", "S 0.000 0.000 36.475", "Cd 4.156 2.400 37.323", "S 4.156 2.400 39.869", "Cd 2.078 1.200 40.716", "S 2.078 1.200 43.262", "Cd 0.000 0.000 44.110", "S 0.000 0.000 46.655", "Cd 4.156 2.400 47.503", "S 4.156 2.400 50.048", "Cd 2.078 1.200 50.896", "S 2.078 1.200 53.442"]}, "run_times": ["r²SCAN relaxation of the perfect crystal, in the DFT code (2 atoms): 7 s on 8 vCPUs (AMD EPYC).", "r²SCAN relaxation of a fault, with single points of it and of the perfect crystal, in the DFT code (32 atoms): 159 s on 16 vCPUs (AMD EPYC).", "HSE06 single points on r²SCAN's structures, in the DFT code (32 atoms): 639 s on 16 vCPUs (Intel Xeon).", "PBEsol search for the perfect crystal's volume, in the DFT code (2 atoms): 15 s on 8 vCPUs (Intel Xeon).", "PBEsol single points on r²SCAN's structures, in the DFT code (32 atoms): 40 s on 16 vCPUs (AMD EPYC).", "LDA search for the perfect crystal's volume, in the DFT code (2 atoms): 14 s on 8 vCPUs (Intel Xeon).", "LDA single points on r²SCAN's structures, in the DFT code (32 atoms): 50 s on 16 vCPUs (AMD EPYC).", "TASK single points on r²SCAN's structures, in the DFT code (32 atoms): 183 s on 16 vCPUs (AMD EPYC)."]}